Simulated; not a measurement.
{"formula": "Y2Pd3Ga5", "space_group": "Cmc2_1", "property": "relaxed structure and formation energy", "method": {"name": "r²SCAN", "program": "dft", "known_error": "On alloys and other crystals with few anions or none in our tests, it missed measured formation enthalpies by 0.05 eV per atom and volumes by 1.5% on average. Its competing phases and elements may have used any of our builds. Put on one zero, their energies agreed within 0.13 meV per atom in nine of ten, but about one magnetic run in fifty ended in another state."}, "notes": ["A learned potential took the relaxation's first steps, and DFT finished it. No distortion of lower symmetry was looked for, except any that an order of spins or orbitals brings, so the crystal may be unstable against one.", "The hull is built from a list of measured and predicted phases of these elements, in the same method. Most of those were relaxed by a learned potential and then loosely by DFT, which in a few left the potential's cell as it was.", "In our tests the cohesive energies of 22 transition metals missed by 0.4 eV per atom on average, and a compound carries its elements' errors in proportion.", "The states at the Fermi level are averaged over about 0.1 eV.", "A label such as Y1 counts that element's sites, in the structure's order.", "The formation energy is relative to hcp Y (ferromagnetic in r²SCAN, unlike the real metal; the moments lower that metal by about 40 meV per Y atom), fcc Pd (ferromagnetic in r²SCAN, unlike the real metal; the moments lower that metal by about 10 meV per Pd atom) and α-Ga."], "structure": {"cell": {"a": 4.364, "b": 24.611, "c": 6.682}, "sites": [["Y", "4a", 0, 0.016, 0], ["Y", "4a", 0, 0.3252, 0.0241], ["Pd", "4a", 0, 0.1058, 0.7286], ["Pd", "4a", 0, 0.275, 0.5359], ["Pd", "4a", 0, 0.4462, 0.7867], ["Ga", "4a", 0, 0.1042, 0.3333], ["Ga", "4a", 0, 0.2058, 0.8329], ["Ga", "4a", 0, 0.2087, 0.2331], ["Ga", "4a", 0, 0.3775, 0.4866], ["Ga", "4a", 0, 0.4494, 0.1849]], "relaxed_in": "r²SCAN", "before_relaxation": {"source": "a calculated one from the Alexandria database", "space_group": "Cmc2_1", "cell": {"a": 4.393, "b": 24.869, "c": 6.73}, "sites": [["Y", "4a", 0, 0.016, 0], ["Y", "4a", 0, 0.3253, 0.0189], ["Pd", "4a", 0, 0.1058, 0.7273], ["Pd", "4a", 0, 0.275, 0.5272], ["Pd", "4a", 0, 0.4474, 0.7863], ["Ga", "4a", 0, 0.1041, 0.3321], ["Ga", "4a", 0, 0.2063, 0.8223], ["Ga", "4a", 0, 0.2083, 0.2276], ["Ga", "4a", 0, 0.3776, 0.4898], ["Ga", "4a", 0, 0.4493, 0.1843]]}}, "values": {"formation_energy_eV_per_atom": -0.787, "energy_above_hull_meV_per_atom": 33, "cohesive_energy_eV_per_atom": 4.26, "band_gap_eV": 0.0, "states_at_fermi_level_per_eV_per_atom": 0.38, "unenhanced_sommerfeld_coefficient_mJ_per_K2_per_mol_of_atoms": 0.91, "density_g_per_cm3": 7.83, "volume_Å3_per_atom": 17.94, "magnetic_order": "none", "dimensions_of_bonding": 3, "is_polar": true, "nearest_neighbours_Å": {"Pd–Ga": 2.53, "Y–Pd": 2.86, "Y–Ga": 3.0}, "neighbours": {"Y1": "6 Pd at 2.86 to 3.36 Å, 8 Ga at 3.00 to 3.41 Å and 2 Y at 3.43 Å", "Y2": "10 Ga at 3.04 to 3.35 Å and 6 Pd at 3.08 to 3.49 Å", "Pd1": "6 Ga at 2.56 to 2.81 Å and 4 Y (1 at 2.86, 2 at 3.08 and 1 at 3.36 Å)", "Pd2": "7 Ga at 2.55 to 2.61 Å and 3 Y (2 at 3.29 and 1 at 3.49 Å)", "Pd3": "5 Ga (2 at 2.53, 1 at 2.62 and 2 at 2.66 Å) and 5 Y (2 at 3.05, 2 at 3.12 and 1 at 3.37 Å)", "Ga1": "3 Pd (2 at 2.53 and 1 at 2.64 Å), 3 Ga (1 at 2.66 and 2 at 3.21 Å) and 4 Y (2 at 3.07, 1 at 3.11 and 1 at 3.16 Å)", "Ga2": "4 Pd (1 at 2.56 and 3 at 2.61 Å), 5 Ga (1 at 2.67, 2 at 3.10 and 2 at 3.17 Å) and 3 Y (2 at 3.10 and 1 at 3.20 Å)", "Ga3": "3 Pd (2 at 2.58 and 1 at 2.60 Å), 4 Ga (1 at 2.66, 1 at 2.67 and 2 at 3.10 Å) and 3 Y (2 at 3.04 and 1 at 3.19 Å)", "Ga4": "4 Pd (1 at 2.55, 1 at 2.62 and 2 at 2.81 Å), 5 Ga (1 at 2.68, 2 at 3.17 and 2 at 3.21 Å) and 3 Y (1 at 3.35 and 2 at 3.41 Å)", "Ga5": "4 Pd (2 at 2.59 and 2 at 2.66 Å), 1 Ga at 2.68 Å and 5 Y (2 at 3.00, 2 at 3.15 and 1 at 3.24 Å)"}, "shortest_distances_of_other_pairs_Å": {"Pd–Pd": 3.89}, "lowest_mixture_of_other_formulas": [{"formula": "YPdGa2", "space_group": "Cmcm", "share_of_atoms": 0.8, "formation_energy_eV_per_atom": -0.857, "structure_is_from": "the Materials Project"}, {"formula": "PdGa", "space_group": "P2_13", "share_of_atoms": 0.2, "formation_energy_eV_per_atom": -0.656, "structure_is_from": "the Materials Project"}], "energy_above_that_mixture_meV_per_atom": 30}, "notes_on_the_results": {"notes": ["The crystal lies 33 meV per atom above another structure of this formula, one from Alexandria in space group Ibam. That structure has a formation energy of −0.820 eV per atom and 18.2 Å³ per atom, and is listed with 20 atoms in its primitive cell. On its own mesh of k-points, that structure's gap is zero in r²SCAN.", "No lower state came from starting with parallel or opposed spins."]}, "run_times": {"relaxation_and_ground_state": ["The learned potential PET-MAD, first guess at the structure, which DFT may not use (20 atoms): 13 s on 4 vCPUs (Intel Xeon).", "r²SCAN single point, 2 runs (20 atoms): 44 s (120 k-points, light settings) and 54 s (36 k-points, spin-polarised) on 4 vCPUs (Intel Xeon).", "r²SCAN single point, 10 runs: from 14 s (20 atoms, 192 k-points, light settings) to 3.8 min (40 atoms, 96 k-points, spin-polarised, light settings) on 16 vCPUs (Intel Xeon), summing to 12 min.", "r²SCAN relaxation (20 atoms, 120 k-points, 6 steps): 66 s on 16 vCPUs (Intel Xeon).", "r²SCAN single point with band energies (20 atoms, 120 k-points, bands at 125 k-points): 67 s on 16 vCPUs (Intel Xeon).", "Together these used 3.8 vCPU-hours."]}}